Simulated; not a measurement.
{"formula": "BaCe2MnN4", "space_group": "Cmcm", "property": "electric field gradients and quadrupole couplings", "method": {"name": "r²SCAN", "program": "dft", "known_error": "In our tests on 74 crystals, none a known magnet or with a U, 83 quadrupole couplings lay typically 10% from the measured ones, but small ones can be far off, and in four salts with nearly degenerate d orbitals Fe's Mössbauer splittings were mostly 1.6 to 3 times too large."}, "notes": ["The gradients are for atoms at rest. Vzz is the tensor's principal value of largest size. A coupling is the size of eQVzz/h, for the isotope's tabulated quadrupole moment Q (Stone, IAEA, INDC(NDS)-0833, 2021). A site's number counts its element's sites in the structure's order.", "Spin–orbit coupling is left out, which can move the gradients at and beside Ce. In our tests it moved some heavy elements' by next to nothing, and Bi's in Bi₂Se₃ by over half.", "The gradients are those of the magnetic state, whose order, uneven filling of the orbitals or slight distortion can give a site a gradient or an asymmetry that the structure's symmetry forbids. Where it makes a site's atoms differ, the largest is given. An NQR line leaves out the hyperfine field of that order, which would split it.", "The remaining notes are on the crystal's structure and ground state.", "r²SCAN can choose the wrong magnetic order, or give one to a crystal that really has none."], "caution": "The crystal's structure or ground state is in some doubt; see the notes after the results.", "values": {"sites": {"Ba": {"Vzz_1e21_V_per_m2": 10.3, "asymmetry": 0.67, "isotope": "137Ba", "quadrupole_coupling_size_MHz": 58.5, "highest_NQR_line_MHz": 31.4}, "Ce": {"Vzz_1e21_V_per_m2": null}, "Mn": {"Vzz_1e21_V_per_m2": 4.2, "asymmetry": 0.2, "Vzz_axis": "along b", "isotope": "55Mn", "quadrupole_coupling_size_MHz": 33.5, "highest_NQR_line_MHz": 9.96}, "N1": {"Vzz_1e21_V_per_m2": 3.08, "asymmetry": 0.14, "isotope": "14N", "quadrupole_coupling_size_MHz": 1.52, "highest_NQR_line_MHz": 1.19}, "N2": {"Vzz_1e21_V_per_m2": -1.72, "asymmetry": 0.17, "isotope": "14N", "quadrupole_coupling_size_MHz": 0.85, "highest_NQR_line_MHz": 0.675}, "N3": {"Vzz_1e21_V_per_m2": 1.06, "asymmetry": 0.2, "isotope": "14N", "quadrupole_coupling_size_MHz": 0.522, "highest_NQR_line_MHz": 0.417}}}, "structure": {"cell": {"a": 3.611, "b": 12.156, "c": 11.972}, "sites": [["Ba", "4c", 0, 0.0985, 0.25], ["Ce", "8f", 0, 0.3676, 0.0496], ["Mn", "4c", 0, 0.8292, 0.25], ["N", "4a", 0, 0, 0], ["N", "4c", 0, 0.4082, 0.25], ["N", "8f", 0, 0.2535, 0.6077]], "relaxed_in": "r²SCAN", "starting_structure": "a calculated one from the Alexandria database"}, "ground_state": {"method": "r²SCAN", "program": "dft", "energy_above_hull_meV_per_atom": 20, "magnetic_order": "antiferromagnetic"}, "notes_on_the_results": {"notes": ["In 10²¹ V/m², Vzz comes out as +7.77 (asymmetry 0.16) at Ce. That isn't given as a value, since the f shell may be partly filled, and this calculation can't be relied on for which of its orbitals are filled.", "By Löwdin's projections, Mn's d orbitals hold 5.37 electrons, and dxy + dx²−y² − (dxz + dyz)/2 − dz² is 0.00, with z along the axis of Vzz. These counts move charge from anions to cations, so they compare only between sites with like neighbours, and to about 0.03 electron. A positive imbalance makes Vzz more positive, but uneven p orbitals, which aren't counted, often outweigh it.", "The remaining notes are on the crystal's structure and ground state.", "Calculated moments can open a gap as narrow as this crystal's in one that is really a metal, as r²SCAN's do in TaSe₂, though a real gap may also be wider."]}, "run_times": {"this_property": ["r²SCAN single point with electric field gradients (32 atoms, 96 k-points, spin-polarised): 3.2 min on 16 vCPUs (Intel Xeon).", "r²SCAN single point (32 atoms, 96 k-points, spin-polarised): 4.3 min on 16 vCPUs (Intel Xeon).", "Together these used 2.0 vCPU-hours."]}}